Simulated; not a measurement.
{"formula": "BiSbO4", "space_group": "P2_1/c", "property": "electric field gradients and quadrupole couplings", "method": {"name": "r²SCAN", "program": "dft", "known_error": "In our tests on 74 crystals, 83 quadrupole couplings of various elements lay typically 10% from the measured ones, and within 25% four times in five, though small ones can be far off."}, "notes": ["The gradients are for atoms at rest. Vzz is the tensor's principal value of largest size. A coupling is the size of eQVzz/h, for the isotope's tabulated quadrupole moment Q (Stone, IAEA, INDC(NDS)-0833, 2021, and for Bi arXiv:2503.19488). A site's number counts its element's sites in the structure's order. The gradients are calculated with harder PAW data than usual, which can change the gradients at elements other than Bi by about a tenth.", "Spin–orbit coupling is left out, which can move the gradients at and beside Bi and Sb. In our tests it moved some heavy elements' by next to nothing, and Bi's in Bi₂Se₃ by over half.", "The remaining notes are on the crystal's structure and ground state.", "With spin–orbit coupling a gap in r²SCAN is usually too narrow, so it needn't be nearer the real one than the gap without."], "caution": "Some of these results are doubtful; see the notes after them.", "values": {"sites": {"Bi": {"Vzz_1e21_V_per_m2": 29.3, "asymmetry": 0.5, "Vzz_axis": "at 89° to its shortest bond (to O)", "isotope": "209Bi", "quadrupole_coupling_size_MHz": 299, "highest_NQR_line_MHz": 48.8}, "Sb": {"Vzz_1e21_V_per_m2": -16.9, "asymmetry": 0.15, "isotope": "121Sb", "quadrupole_coupling_size_MHz": 222, "highest_NQR_line_MHz": 66.3}, "O1": {"Vzz_1e21_V_per_m2": 9.97, "asymmetry": 0.62, "isotope": "17O", "quadrupole_coupling_size_MHz": 6.17, "highest_NQR_line_MHz": 1.74}, "O2": {"Vzz_1e21_V_per_m2": -9.77, "asymmetry": 1.0, "isotope": "17O", "quadrupole_coupling_size_MHz": 6.05, "highest_NQR_line_MHz": 1.6}}}, "structure": {"cell": {"a": 5.947, "b": 5.053, "c": 5.757, "beta": 107.1}, "sites": [["Bi", "2a", 0, 0, 0], ["Sb", "2d", 0.5, 0, 0.5], ["O", "4e", 0.1843, 0.1424, 0.3966], ["O", "4e", 0.3788, 0.7223, 0.6926]], "relaxed_in": "r²SCAN", "starting_structure": "a calculated one from the Alexandria database"}, "ground_state": {"method": "r²SCAN", "program": "dft", "energy_above_hull_meV_per_atom": 89, "magnetic_order": "none"}, "notes_on_the_results": {"notes": ["By Löwdin's projections, Bi's p orbital along the axis of Vzz holds 0.46 electrons, and the two across it 0.52 each on average. These counts move charge from anions to cations, so they compare only between sites with like neighbours, and to about 0.03 electron. In our tests an imbalance of under 0.2 electron followed the gradient poorly.", "Where the asymmetry is near 1, Vzz's sign and axis say little.", "The remaining notes are on the crystal's structure and ground state.", "The crystal lies 89 meV per atom above another structure of this formula, a measured one (COD 1558107) in space group C2/c.", "Without spin–orbit coupling, a wide gap in r²SCAN of an oxide of Bi is typically within about 10% of the measured edge of absorption."]}, "run_times": {"this_property": ["r²SCAN single point with electric field gradients (12 atoms, 252 k-points, 800 eV cutoff): 32 s on 4 vCPUs (AMD EPYC).", "r²SCAN single point (12 atoms, 252 k-points): 12 s on 4 vCPUs (AMD EPYC).", "Together these used 2.9 vCPU-minutes."]}}